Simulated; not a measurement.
{"formula": "Nb5MoRu2", "space_group": "I4/mmm", "property": "plasma frequency and Fermi velocity", "method": {"name": "r²SCAN", "program": "The DFT code and BoltzTraP2 26.3.1", "known_error": "In our tests on 28 metals, its plasma frequencies missed the measured ones by 13% in the median and were mostly too high, most of all in the magnets Fe and FeSn, at 1.7 and 2.6 times the measured."}, "notes": ["BoltzTraP2 interpolated the bands from 351 irreducible k-points. The sums over the Fermi surface are at 300 K, without spin–orbit coupling. The plasma frequency is Drude's, unscreened. All electrons are taken to have one mean free path λ, which isn't calculated. Correlations that make electrons heavier are left out."], "structure": {"cell": {"a": 6.415, "c": 6.39}, "sites": [["Nb", "2a", 0, 0, 0], ["Nb", "8f", 0.25, 0.25, 0.25], ["Mo", "2b", 0, 0, 0.5], ["Ru", "4c", 0, 0.5, 0]], "relaxed_in": "r²SCAN", "starting_structure": "a calculated one from the Alexandria database"}, "values": {"plasma_frequency_eV": 5.1, "rms_fermi_velocity_1e5_m_per_s": 5.33, "resistivity_times_mean_free_path_1e-16_ohm_m2": 11.5, "lowest_plasma_frequency_eV": 5.07, "highest_plasma_frequency_eV": 5.17, "resistivity_times_mean_free_path_along_best_axis_1e-16_ohm_m2": 11.2, "resistivity_times_mean_free_path_along_worst_axis_1e-16_ohm_m2": 11.6}, "ground_state": {"method": "r²SCAN", "program": "dft", "energy_above_hull_meV_per_atom": 3, "magnetic_order": "none"}, "notes_on_the_results": {"notes": ["The plasma frequency is 5.07 eV in the ab plane and 5.17 along c, with a root mean square of 5.10. On their own k-mesh, these sums have 0.58 states per eV and atom at the Fermi level.", "The resistivity times λ is 11.6 × 10⁻¹⁶ Ω m² in the ab plane and 11.2 along c, with a harmonic mean of 11.5."]}, "run_times": {"this_property": ["r²SCAN single point with band energies, 2 runs (8 atoms, 7×7×7 k-mesh): 13 s (bands at 60 k-points) and 16 s (bands at 150 k-points) on 4 vCPUs (AMD EPYC).", "r²SCAN single point with band energies, 3 runs (8 atoms, 7×7×7 k-mesh): from 9 s (bands at 351 k-points) to 15 s (bands at 320 k-points) on 16 vCPUs (AMD EPYC), summing to 36 s.", "BoltzTraP2, band interpolation and Boltzmann transport, 3 runs (8 atoms, 11 bands): from 11 s (60 irreducible k-points) to 14 s (351 irreducible k-points) on 4 vCPUs (Intel Xeon), summing to 37 s.", "Together these used 14 vCPU-minutes."]}}